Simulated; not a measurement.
{"formula": "Sr3Pd7Pt2", "space_group": "R-3m", "property": "optical response and colour of a metal", "method": {"name": "r²SCAN", "program": "dft", "known_error": "In our tests on 21 metals, its reflectance near 633 nm missed the measured one by 4 percentage points in the median, but by 19 to 28 in copper, TiN and AuAl₂, and in an earlier test by 38 in VN."}, "notes": ["The spectrum is that of independent particles, without local fields or spin–orbit coupling. The free electrons' damping isn't calculated, but taken as 0.1 eV. The transitions between bands are smeared by 0.1 eV, and their lifetimes, which would smooth peaks and dips, are left out.", "A reflectance is a flat surface's at normal incidence, and the colour is that of its mirror reflection in daylight. They and ε are means over polarisations. The film is free-standing and has that mean ε, and the sunlight is AM1.5G. The sphere is far smaller than the wavelength, and a value for a range is a mean over photon energy.", "The lowest plasmon is taken as the first energy at which ε₁ rises through zero with an ε₂ under 2, or under 5 if that zero is sharp. The strongest peak of energy loss can lie far higher. Over 8 eV ε₁ often grazes zero, so the plasmon can be many eV wide, and another zero could have counted. Its energy hasn't been tested against measurement."], "structure": {"cell": {"a": 5.508, "c": 26.584}, "sites": [["Sr", "3a", 0, 0, 0], ["Sr", "6c", 0, 0, 0.1394], ["Pd", "3b", 0, 0, 0.5], ["Pd", "18h", 0.1658, 0.8342, 0.2513], ["Pt", "6c", 0, 0, 0.3327]], "relaxed_in": "r²SCAN", "starting_structure": "a calculated one from the Open Quantum Materials Database"}, "values": {"unscreened_plasma_energy_of_free_electrons_eV": 2.57, "least_unscreened_plasma_energy_over_polarisations_eV": 2.5, "polarisation_of_plasmon_and_onset": "none, as they are those of the mean ε", "lowest_plasmon_eV": 8.5, "interband_onset_eV": null, "reflectance_percent": {"450 nm": 52, "550 nm": 57, "633 nm": 56, "650 nm": 56}, "permittivity_at_633_nm": {"ε1": -3.2, "ε2": 21}, "interband_ε2": {"0.5 eV": 41, "0.75 eV": 38, "1 eV": 41, "1.25 eV": 40, "1.5 eV": 26, "2 eV": 21, "3 eV": 10, "5 eV": 5.1}, "plasmonic_quality_−ε1/ε2_at_633_nm": 0.15, "colour_CIELAB": {"L*": 80, "a*": -1, "b*": 4, "C*": 4}, "sunlight_absorbed_by_an_opaque_piece_percent": 41, "daylight_through_a_10_nm_film_percent": 25, "width_of_hyperbolic_range_eV": 0.0, "absorption_of_a_small_sphere_in_water_um2_per_um3": {"400 to 700 nm": 18, "700 to 1350 nm": 5.1}, "mean_interband_ε2_from_800_to_2500_nm": 38}, "ground_state": {"method": "r²SCAN", "program": "dft", "energy_above_hull_meV_per_atom": 69, "magnetic_order": "none"}, "notes_on_the_results": {"notes": ["The free electrons' plasma energy is 2.57 eV (2.6 across c and 2.5 along c). The mean ε₁ first rises through zero at 0.56 eV, but with an ε₂ of 44 that is too damped to count as a plasmon. The lowest zero that is sharp, or has little loss, is the plasmon at 8.50 eV. By axis, the lowest plasmons are: none under 8 eV (a zero at 0.66 eV is too damped) across c and 8.00 eV (a zero at 0.49 eV is too damped) along c.", "The mean ε₂ of the transitions between bands is already over 1 at 0.3 eV, the lowest energy that is looked at, so no onset is given. A clear window, in which it stays under 1 just above the plasmon, is looked for only where the plasmon lies under 5 eV.", "At 633 nm, by axis, ε is 0.19 + 17i across c and −9.9 + 29i along c. Depending on the polarisation, it reflects 51% across c and 66% along c, a contrast of 15 points.", "The absorption of a small sphere of it in water has no strong, clear peak between 0.5 and 5 eV, but rises to 91 μm² per μm³ by 5 eV. The sphere's plasmon needs ε₁ near −3.5 and a small ε₂.", "From 0.49 eV to 0.66 eV, ε₁ is negative for one polarisation and positive for another, and that is the widest of several such stretches. But to count as hyperbolic it has to be larger in size than ε₂ in both, and no such range is 0.05 eV wide. Within that stretch it comes nearest at 0.53 eV, where ε is −9.0 + 46i across c and 8.7 + 40i along c."]}, "run_times": {"this_property": ["r²SCAN single point with independent-particle optics (12 atoms, 256 k-points, 225 bands, k·p interpolation between the k-points): 4.1 min on 4 vCPUs (Intel Xeon)."]}}